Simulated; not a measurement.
{"formula": "C18H48Si4Sn", "space_group": "R3", "property": "Bader charges", "method": {"name": "r²SCAN+rVV10, with Bader's analysis of the density", "program": "our DFT code", "known_error": "In our tests on over 100 crystals, our DFT code's and VASP's mean charges of an element differed by 0.01 e in the median, and by about 0.3 e at most, in perchlorates, where our DFT code's match a calculation with all the electrons."}, "notes": ["Sites are numbered by element in the order of the structure's list, and are given only where an element's atoms differ by 0.05 e or more.", "A Bader charge is not an oxidation state: in a salt it's usually smaller, and in an alloy it also counts how the atoms share the space.", "Our own script averages the atoms' charges, and gives any maximum of the density on a bond between two like atoms of a non-metal or metalloid to those atoms.", "The values leave out spin–orbit coupling.", "The remaining notes are on the crystal's structure and ground state.", "In a crystal of molecules, the gap in r²SCAN+rVV10 was typically 35 to 45% narrower than by G₀W₀ in our tests."], "structure": {"cell": {"a": 14.391, "c": 10.905}, "sites": [["Sn", "3a", 0, 0, 0], ["Si", "3a", 0, 0, 0.2364], ["Si", "9b", 0.1868, 0.0629, 0.9066], ["C", "9b", 0.0098, 0.2636, 0.9716], ["C", "9b", 0.0742, 0.8524, 0.2562], ["C", "9b", 0.1224, 0.7326, 0.5996], ["C", "9b", 0.1368, 0.113, 0.2875], ["C", "9b", 0.1651, 0.1098, 0.4221], ["C", "9b", 0.1714, 0.0375, 0.7366], ["H", "9b", 0.006, 0.8927, 0.4842], ["H", "9b", -0.0063, 0.2648, 0.0693], ["H", "9b", 0.0225, 0.5721, 0.2249], ["H", "9b", 0.0483, 0.1826, 0.7165], ["H", "9b", 0.0196, 0.3366, 0.591], ["H", "9b", 0.0326, 0.4626, 0.6266], ["H", "9b", 0.0604, 0.7726, 0.2804], ["H", "9b", 0.0764, 0.6529, 0.5583], ["H", "9b", 0.0938, 0.8652, 0.1585], ["H", "9b", 0.0889, 0.2342, 0.3066], ["H", "9b", 0.1027, 0.7246, 0.6973], ["H", "9b", 0.1219, 0.0667, 0.695], ["H", "9b", 0.1617, 0.4169, 0.3582], ["H", "9b", 0.1681, 0.0373, 0.4446], ["H", "9b", 0.1549, 0.7324, 0.1103], ["H", "9b", 0.1951, 0.1039, 0.2311]], "relaxed_in": "r²SCAN+rVV10", "starting_structure": "a measured one from the Crystallography Open Database"}, "values": {"mean_charges_e": {"Sn": -0.05, "Si": 2.17, "C": -0.5, "H": 0.01}, "charges_of_unlike_sites_e": {"C1": -0.77, "C2": -0.02, "C3": -0.77, "C4": -0.65, "C5": -0.01, "C6": -0.77}, "mean_basin_volumes_Å3": {"Sn": 30.4, "Si": 9.2, "C": 12.2, "H": 7.4}}, "ground_state": {"method": "r²SCAN+rVV10", "program": "our DFT code", "energy_above_hull_meV_per_atom": 69, "magnetic_order": "none"}, "run_times": {"this_property": ["Our DFT code, r²SCAN+rVV10 single point with Bader charges (71 atoms, 4×4×4 k-mesh): 31 s on 16 vCPUs (AMD EPYC)."]}}